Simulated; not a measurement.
{"film": "amorphous In–Ga–Zn oxide (In:Ga:Zn = 2:3:1)", "defect": "one added H", "series": "Added H atoms in amorphous In–Ga–Zn oxide (In:Ga:Zn = 2:3:1), from site to site", "method": "Plane-wave PAW DFT in our DFT code, at the one k-point (¼, ¼, ¼) and at the film's own fixed lattice. r²SCAN found the structures, with the middle of a smooth cutoff at 330 eV in the searches and then at 540 eV. HSE06, DD-PBE0 and HISS are single points at those structures, at 510 eV. DD-PBE0 has 1/ε∞ = 0.282 of exact exchange, by the film's calculated ε∞, and HISS is a double range-separated hybrid. An even number of electrons was relaxed without spin, and then tested for a lower magnetic state in r²SCAN, but in the hybrids only at saddles with a narrow gap. \"HSE06, relaxed\" is no single point, but has each structure converged again in HSE06. At each charge DFT relaxed starting structures about the site, and for a full shell that stayed there a learned potential proposed more. The lowest form at the site was taken, which needn't be the lowest in the cell. Where hops were searched, it then settled, step by step, into any lower minimum that it reaches with its electrons kept, either over less than 0.2 eV or, if that minimum is no hop away, by a way no higher than its lowest hop. Values are for the settled form unless they say otherwise. H was searched throughout one sphere, of radius 3.5 Å about an O, so its forms lie at different places. At +1 it's a hydroxyl. At −1 it was searched as H⁻ on metal, and separately as a hydroxyl beside two electrons that metals trap within 4.2 Å of the H, and a level takes the lower of those in each method unless it says otherwise. That second search mostly began by drawing two metals together as the O between them made way. It had no learned potential, hops or settling, so how fast its form arises is unknown, and charge 0 wasn't started from it. A formation energy has the Fermi level at the conduction edge, counts O from ½O₂ and H from ½H₂ at rest, and has Kumagai and Oba's correction for a charge's images. A level (q/q′) is the Fermi level at which those charges tie. Levels are counted from the same method's conduction edge in the perfect cell, with its atoms at rest, so a negative one is in the gap and a positive one in the band. That edge is at Γ, from a 2×2×2 mesh. Electrons that spread over more than a quarter of the atoms are the band's, and give no value. Atoms' shares and charges, lengths and harmonic wavenumbers are r²SCAN's. A free energy adds the ideal gas and three modes for each atom that comes or goes, and no other change in the film's vibrations or edges. To see whether the glass itself had relaxed, each full shell's form was undone, with any missing O put back in the best of up to 25 holes. A form one hop away wasn't, and may include such a gain. It's the end of one of the lowest few hops, and others may end lower. In, Ga and Zn count as bonded to O within 2.65, 2.35 and 2.5 Å, and to H within 2.45, 2.2 and 2.25. A bond to O is broken or made if it passes that by 0.15 Å on both sides. Coordinates are in Å from the O, the vacant site, the H or the middle of two H.", "film's_making": "The film is modelled by 8 cubic, periodic and stoichiometric cells of 174 atoms, with no surface and no hydrogen of their own. A learned potential cooled each from a melt, at 10 K/ps from 1,900 to 700 K, at no pressure. r²SCAN relaxed the cells to zero pressure, though a cube keeps a shear stress of about 1 GPa, and aged them: it put a vacancy (neutral, and +2) or a proton at each O, or a hydride beside each metal atom, relaxed, undid that and relaxed again, and kept any form that was over 0.04 eV lower with no O–O or metal–metal bond. A wider search can still find lower ones. A sputtered or ALD film isn't made so, and its structure may differ.", "known_errors": "At 34 sites r²SCAN's search was repeated with twice the effort and another seed. Of their 60 forms, 49 kept their energy within 0.05 eV. Seven came out lower, by up to 0.4 eV (about 30% of r²SCAN's gap), and four higher, by up to 0.75. Forms in five compositions were relaxed again in cells eight times as large, in r²SCAN at the lower cutoff and with no new search. Some bare vacancies then gave their electrons to the band, and fell by 0.4 to 1.5 eV (30% of r²SCAN's gap or more), so the small cell can hold forms that a film wouldn't. They were all three neutral ones whose filled level lay within 0.3 eV of the conduction edge, three of 13 from there to 0.7, and seven of nine at +1 within 0.6, but none of 13 deeper forms. With electrons kept at the defect, 39 levels moved by 0.05 eV (root mean square; 4% of that gap), and 81 formation energies by 0.06, but 20 others, in which more than five atoms move over 0.5 Å, by 0.18 (15%). At the same structures, 16 r²SCAN levels differed in VASP by 0.04 eV, and 40 formation energies by 0.07 (root mean squares; 3 and 5% of the gap). From each method's conduction edge, 29 levels lay on average 0.57 eV higher in r²SCAN than in the RPA with G₀W₀'s edge, and 0.40 higher in HSE06 (19 and 14% of G₀W₀'s gap). DD-PBE0's and HISS's differed from the RPA's by 2 and 5% of it (root mean squares), though their gaps are 17% wider. Those tests were made before the hydroxyl was searched at −1. With about twice the starts its energy stayed within 0.05 eV at 17 of 24 sites, fell at six, by up to 0.3 eV (about 25% of r²SCAN's gap), and rose at one, by 0.4. A site then also starts from the whole cell's other minima, which lowered about one in eight, by a median of 0.3 eV and up to 1.2. Others may be missed by as much. In cells eight times as large, 20 forms with two electrons trapped beside one H were relaxed again too. Five of the nine whose filled level lay over r²SCAN's conduction edge or within 0.3 eV of it gave them to the band, but none of 11 deeper ones. With their electrons kept, their levels moved by 0.05 eV (root mean square; 3% of r²SCAN's gap). With the hydroxyl, 13 r²SCAN levels differed in VASP by 0.02 eV (2% of the gap), and 11 lay on average 0.57 eV over the RPA's, HSE06's 0.36 over, DD-PBE0's 0.04 under and HISS's 0.06 over (19, 12, 1 and 2% of G₀W₀'s gap). The correction for images puts its whole charge at the H, which by a model of two point charges lowers its level by about 0.02 eV.", "lab_check": "We found no measured thermodynamic level or formation energy of this defect in an amorphous film, so those and their trends with composition are unchecked. r²SCAN and HSE06 make H a shallow donor in crystalline ZnO, In₂O₃ and β-Ga₂O₃, as H or muonium is observed to be, while DD-PBE0 and HISS put its (+1/−1) level 0.3 eV under β-Ga₂O₃'s conduction edge. In dense amorphous InGaZnO₄ each method makes the lowest H⁺ stabler than the lowest H⁻ up to the conduction edge, in all eight cells, and in HSE06 no neutral atom was stable at any of 58 sites, as measured carriers and muons imply. A hydroxyl beside two trapped electrons, which was searched after that check, is stabler than the cell's lowest H⁺ at the edge in one of them in DD-PBE0 and HISS, and in none in r²SCAN or HSE06. With no bar set, H⁻'s filled level there (at the 50 or so sites where it stood out from the valence band) was on average 27% shallower in HSE06 than a measured state that grows with H but may be OH's, and 3 to 6% deeper in HISS and DD-PBE0. Five of hydrogen's harmonic wavenumbers in crystalline ZnO and In₂O₃ were 5.3% from measured ones in r²SCAN (root mean square, with the stretches' anharmonicity taken out), which just misses our bar of 5%. HSE06's gap of amorphous InGaZnO₄ is 21% under measured ones, and DD-PBE0's and HISS's are 8 to 9% over.", "cell": {"atoms": "In24 Ga36 Zn12 O102", "side_Å": 12.95, "film's_density_g/cm³": 5.81}, "site": "cell 3, site 101, an O that was chosen at random, apart from its cell's others", "cell's_gap_eV": {"r²SCAN": 1.6, "HSE06": 2.73, "DD-PBE0": 3.75, "HISS": 3.66, "HSE06, relaxed": 2.84}, "calculated_static_permittivity_in_the_correction": 12.9, "charges": [{"charge": "+1", "starting_structures": "55, of which 13 went to another place or bonding", "hydrogen_is": "a hydroxyl", "hydrogen": [{"nearest_O_Å": 0.974, "next_O_Å": 2.01, "between_those_O_Å": 2.79, "nearest_O's_metals": "Zn at 1.97 Å (4 O), In at 2.14 Å (5 O), In at 2.55 Å (6 O)", "Bader_charge_e": 0.61}], "from_the_chosen_site_Å": 2.09, "film's_change": {"furthest_move": "Zn by 0.25 Å"}, "atoms_within_3.5_Å_xyz": "H 0.00 0.00 0.00; O -0.50 0.81 -0.20; O -0.46 -1.88 0.54; O 1.51 -0.68 -1.29; Zn -2.33 0.19 0.16; Ga 1.07 -2.33 -0.47; In 0.05 2.31 1.23; O 2.07 1.60 0.69; In 0.45 0.82 -2.57; Ga 2.77 0.53 -0.62; Ga -0.48 -1.88 2.39; O -1.38 -2.14 -2.15; O 0.59 -0.68 3.24; O -2.74 1.68 1.33", "H's_wavenumbers_cm⁻¹": [3578, 965, 732], "formation_energy_eV": {"r²SCAN": -0.86, "HSE06": -0.67, "DD-PBE0": -0.26, "HISS": -0.32, "HSE06, relaxed": -0.59}, "of_which_the_images'_correction_in_r²SCAN_eV": 0.12}, {"charge": "0", "searched_without": "any start from the hydroxyl beside trapped electrons, which with one electron may be a form too, and the lowest", "starting_structures": "2, of which 1 gave electrons to the conduction band", "hydrogen_is": "H on metal", "hydrogen": [{"nearest_O_Å": 2.016, "its_metals": "Zn at 1.75 Å (4 O), Ga at 2.19 Å (4 O)", "Bader_charge_e": -0.19}], "from_the_chosen_site_Å": 2.04, "film's_change": {"furthest_move": "O by 0.80 Å", "move_over_0.5_Å": "1 O", "bonds_broken": "1 Zn–O", "bonds_made": "1 Zn–O"}, "formation_energy_eV": {"r²SCAN": 2.01, "HSE06": 2.25, "DD-PBE0": 2.27, "HISS": 2.37}}, {"charge": "−1", "searched_as": "H⁻ on metal", "starting_structures": "45, of which 3 went to another place or bonding and 3 gave electrons to the conduction band", "hydrogen_is": "H on metal", "hydrogen": [{"nearest_O_Å": 2.566, "its_metals": "Ga at 1.70 Å (4 O), Zn at 1.77 Å (3 O)", "Bader_charge_e": -0.48}], "from_the_chosen_site_Å": 2.16, "film's_change": {"furthest_move": "O by 0.79 Å", "move_over_0.5_Å": "2 O and 1 Zn", "bonds_broken": "1 Zn–O", "bonds_made": "2 Zn–O"}, "atoms_within_3.5_Å_xyz": "H 0.00 0.00 0.00; Ga 0.84 -1.37 0.56; Zn -0.58 0.66 -1.53; O 0.91 -2.04 -1.26; O -1.33 2.14 -0.49; O 2.03 -0.38 1.56; O -0.49 -1.74 1.90; Ga -2.05 -1.53 0.84; O -2.07 -1.44 -0.99; O 1.06 1.42 -2.18; Ga 1.42 1.12 2.46; In 1.56 2.69 -0.64; O -2.67 -0.07 1.79; Zn -0.81 -2.44 -2.21; O -0.30 1.53 3.02", "H's_wavenumbers_cm⁻¹": [1578, 909, 684], "highest_filled_Kohn–Sham_level_with_over_8%_on_H,_where_near_or_over_the_valence_edge_eV": {"r²SCAN": -1.29, "HSE06": -2.25, "DD-PBE0": -3.24, "HISS": -3.1, "HSE06, relaxed": -2.32}, "formation_energy_eV": {"r²SCAN": 0.88, "HSE06": 0.79, "DD-PBE0": 0.37, "HISS": 0.48, "HSE06, relaxed": 0.76}, "of_which_the_images'_correction_in_r²SCAN_eV": 0.1, "a_lower_form_one_hop_away": {"hop": "H moves among the metals", "barrier_in_r²SCAN_eV": 0.49, "formation_energy_eV": {"r²SCAN": 0.77, "HSE06": 0.56, "DD-PBE0": 0.11, "HISS": 0.11, "HSE06, relaxed": 0.55}}, "to_add_for_a_free_energy_eV": {"for its H, against 0.05 bar of H₂": {"100 °C": 0.31}}}, {"charge": "−1", "searched_as": "a hydroxyl beside two trapped electrons", "starting_structures": "101, of which 31 gave electrons to the conduction band, 13 went to another place or bonding and 2 trapped their charge elsewhere in the film", "hydrogen_is": "a hydroxyl", "hydrogen": [{"nearest_O_Å": 0.98, "next_O_Å": 1.84, "between_those_O_Å": 2.81, "nearest_O's_metals": "Zn at 1.88 Å (4 O), In at 2.11 Å (6 O)", "Bader_charge_e": 0.61}], "trapped_electrons": {"of_the_highest_filled_level": "In with 3 O has 35% (and gains 0.92 e), Zn with 3 O has 5% (and gains 0.11 e)", "closest_of_those_metals": "In–Zn at 2.77 Å, against 3.15 in the perfect film"}, "from_the_chosen_site_Å": 2.03, "film's_change": {"furthest_move": "Zn by 1.17 Å", "move_over_0.5_Å": "2 Zn, 4 O and 1 In", "bonds_broken": "3 In–O and 2 Zn–O", "bonds_made": "1 Ga–O and 1 Zn–O"}, "atoms_within_3.5_Å_xyz": "H 0.00 0.00 0.00; O -0.08 0.90 -0.37; O -0.09 -1.56 0.98; O 2.01 -0.64 -0.98; Zn -1.82 1.45 0.12; Ga 1.42 -2.11 0.00; In 0.78 1.11 -2.28; O -1.08 -1.93 -1.66; In 0.63 1.90 2.25; Ga 3.06 0.65 -0.18; O -2.96 0.27 -1.00; Zn -1.80 -2.65 0.05; Ga -2.06 -0.53 -2.40; Ga -0.18 -1.54 2.83; O 2.55 1.63 1.26", "H's_wavenumbers_cm⁻¹": [3434, 1065, 773], "trapped_electrons'_Kohn–Sham_level_eV": {"r²SCAN": 0.0, "HSE06": -0.47, "DD-PBE0": -1.31, "HISS": -0.86, "HSE06, relaxed": -0.64}, "formation_energy_eV": {"r²SCAN": 0.28, "HSE06": -0.01, "DD-PBE0": -0.43, "HISS": -0.39, "HSE06, relaxed": -0.04}, "of_which_the_images'_correction_in_r²SCAN_eV": 0.09, "relaxed_at_+1,_in_r²SCAN_at_the_lower_cutoff": {"over_the_form_given_at_+1_eV": 0.36, "film's_furthest_atom_from_its_first_place_Å": 1.06}}], "level_(+1/−1)_from_the_conduction_edge_eV": {"r²SCAN": 0.57, "HSE06": 0.33, "DD-PBE0": -0.09, "HISS": -0.03, "HSE06, relaxed": 0.28}, "that_level_with_each_form_at_−1_eV": {"searched as H⁻ on metal": {"r²SCAN": 0.87, "HSE06": 0.73, "DD-PBE0": 0.31, "HISS": 0.4, "HSE06, relaxed": 0.67}, "searched as a hydroxyl beside two trapped electrons": {"r²SCAN": 0.57, "HSE06": 0.33, "DD-PBE0": -0.09, "HISS": -0.03, "HSE06, relaxed": 0.28}}, "that_level_with_the_lower_forms_one_hop_away_eV": {"r²SCAN": 0.57, "HSE06": 0.33, "DD-PBE0": -0.09, "HISS": -0.03, "HSE06, relaxed": 0.28}, "stable_charge_at_the_conduction_edge,_before_any_hop": {"r²SCAN": "+1", "HSE06": "+1", "DD-PBE0": "−1", "HISS": "−1", "HSE06, relaxed": "+1"}, "those_methods_agree_on_it": false, "repeats": [{"method": "Exact exchange with RPA correlation in our DFT code, on r²SCAN's orbitals, with a screening cutoff of 200 eV and at the same k-point and structures. The program warns of so coarse a mesh, but in one InGaZnO₄ cell a 2×2×2 one moved a level and two barriers by under 0.01 eV (about 1% of a barrier). The gap and the edge are G₀W₀'s, on r²SCAN, with a 2×2×2 mesh and a screening cutoff of 100 eV, and the images' correction is r²SCAN's.", "cell's_gap_eV": 3.22, "level_(+1/−1)_with_the_first_form_at_−1,_from_the_conduction_edge_eV": 0.25}], "notes": ["At charge 0, in relaxed HSE06, the electrons lie in the conduction band, so there is no value.", "At charge 0, the program warns of gap_may_close in relaxed HSE06.", "At charge 0, relaxing in HSE06 led to another structure, with a move of 1.6 Å, so that has no value.", "In the second form at −1, in r²SCAN, the highest filled level lies over the conduction edge or within 0.3 eV of it, so in a larger cell the band may take its electrons.", "In the second form at −1, the film doesn't go back once the defect is undone, but in r²SCAN stays 0.12 eV over where it began."], "note_on_the_runs": "A run of rough relaxations has up to four, with the time of all and the steps of the longest.", "run_times": ["rough r²SCAN relaxations of a search, in our DFT code, 29 runs (174 to 175 atoms): 38 to 535 s each on 8 vCPUs (AMD EPYC).", "relaxations with a learned potential, and not DFT, 2 runs (175 atoms): 5 to 8 s each on one shared H100.", "rough r²SCAN relaxations of a search, in our DFT code, 31 runs (174 to 175 atoms): 140 to 2,338 s each on 4 vCPUs (AMD EPYC, Intel Xeon).", "r²SCAN relaxation and single point, in our DFT code, 7 runs (174 to 175 atoms): 216 to 710 s each on 8 vCPUs (AMD EPYC, Intel Xeon).", "single points in HSE06, DD-PBE0, HISS, with the search for lower states, in our DFT code, 3 runs (175 atoms): 1,447 to 3,621 s each on 16 vCPUs (AMD EPYC, Intel Xeon).", "HSE06 relaxation and single point, in our DFT code, 3 runs (175 atoms): 853 to 2,082 s each on 16 vCPUs (AMD EPYC, Intel Xeon).", "r²SCAN force constants by finite differences, in our DFT code, 3 runs (175 atoms): 232 to 605 s each on 8 vCPUs (AMD EPYC, Intel Xeon).", "the molecule H₂ in each method, in our DFT code (2 atoms): 59 s on one H200.", "single points in HSE06, DD-PBE0, HISS, with the search for lower states, in our DFT code, 2 runs (174 to 175 atoms): 43 to 61 s each on one H100.", "HSE06 relaxation and single point, in our DFT code, 2 runs (174 to 175 atoms): 25 to 43 s each on one H100.", "single point with r²SCAN, then GW, in our DFT code (174 atoms): 43 s on one H100.", "single point with r²SCAN, then the RPA, in our DFT code, 2 runs (175 atoms): 97 to 101 s each on one H100.", "single points in r²SCAN, HSE06, DD-PBE0, HISS, with the search for lower states, in our DFT code (174 atoms): 139 s on one H100.", "single points in HSE06, with the search for lower states, in our DFT code (174 atoms): 41 s on one H100."]}